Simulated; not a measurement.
{"material": "amorphous SiO₂/largely crystalline HfO₂ with an oxide layer of 50% Ga and 50% Lu", "family": "dipole layers between amorphous silica and largely crystalline hafnia", "design": {"dopant": "Ga", "codopant": "Lu", "share": 50}, "added_cations_1e14_per_cm2": {"Ga": 3.63, "Lu": 3.63}, "method": "Learned potentials made this structure. NEP89 quenched the two films, and PET-MAD relaxed them, and then, with every mass set to 25 u, melted the middle of the stack at 5000 K, held it at 3200 K for 4.5 ps, cooled it to 1400 K in 9 ps and then to 100 K, and relaxed it. r²SCAN at 500 eV (PAW, Γ point, dipole correction) then relaxed it for up to 12 steps, towards 0.12 eV/Å. Atoms tagged 0 stayed where the potentials put them, and those tagged 2 moved as one body. The undoped stacks' and crystalline oxides' values were calculated beforehand in the DFT code, with the same PAW files. A threshold shift is the vacuum step of a blank, which is the same stack with a layer of HfO₂, less this stack's.", "check_against_measurements": "This method missed its check: for six elements, differences between mean shifts were 0.32 V off, where 0.25 was allowed and predicting no change gives 0.44. That supports a large change's direction, and not its size. The other quantities are unchecked. No measured shift was compared for Ga. No measured shift was compared for Lu.", "limits": "There is no silicon channel, gate metal or fixed charge, and the layer was put at the interface by hand. The potentials have no explicit long-range electrostatics. PET-MAD's energies favour large dipoles more than r²SCAN's do, so it probably exaggerates differences between layers. The slab's free faces can set its gap. The melt's height is fixed by an assumed volume for each oxide, which the added thickness mostly repeats.", "note": "This is one small glass. Its step scatters from glass to glass by 0.6 to 1.2 V, depending on the layer, so only the mean of many is a prediction. A state's shares are as the DFT code divides it among the atoms, and another division would give other shares.", "zero_of_the_shifts": "The blank only adds HfO₂ to HfO₂, which should shift nothing, yet its vacuum step lies 0.26 ± 0.05 V from that of the stack with no layer, for an unknown cause. So the zero of these shifts is unsure by about that much, and those from the blank were mostly more negative than the measured ones.", "threshold_shift_of_all_cells_V": {"mean": 0.022, "standard_error": 0.071, "cells": 127, "mean_from_the_stack_with_no_layer": 0.288}, "r2SCAN": {"vacuum_step_hafnia_less_silica_eV": -0.991, "slab_gap_eV": 3.829, "highest_filled_state_shares": {"O": 0.93, "Si": 0.0, "Hf": 0.04, "Ga": 0.0, "Lu": 0.03}, "lowest_empty_state_shares": {"O": 0.56, "Si": 0.03, "Hf": 0.06, "Ga": 0.31, "Lu": 0.03}, "threshold_shift_V": -0.636, "largest_force_left_eV_per_angstrom": 0.062, "dopants": {"Ga": {"effective_coordination_number": 3.93, "oxygen_bond_angstrom": 1.85, "share_of_its_oxygens_on_Si": 0.46, "share_of_its_oxygens_on_Hf": 0.46}, "Lu": {"effective_coordination_number": 5.13, "oxygen_bond_angstrom": 2.204, "share_of_its_oxygens_on_Si": 0.55, "share_of_its_oxygens_on_Hf": 0.35}}, "Si_O_Si_bridges": 41, "oxygens_on_one_Si": 14, "O_O_bonds": 0}, "structure_from_the_learned_potentials": {"cell_angstrom": [10.5, 10.5, 29.0], "elements": "O O O Si O Si Si Si O O O O O O Si O Si Si O O O O O O Si O Si O O Si Si Si O Si O O O Si Si O O O O O O O O Si O O O Si O Si O O O O O O Si O Si O Si O Si O Si O Si O O O O O O O Hf O O O O O O Hf Hf Hf O Hf O Hf O O Hf O O O O O O O O O O Hf O O Hf O O O O Hf O Hf Hf O O O O Hf O Hf O O Hf O O O Hf Hf O O Hf Hf Hf Hf O Hf Hf O O Hf Ga O Lu O O Ga Ga O O Lu O O O O O O Lu Ga O Lu", "tags": "10100011111111100111100011000101010111110011101110101110000000100111000011211211212212221111122212121121122211221111222221211221111121222221222111111111111111111111", "positions_angstrom": [[4.391, 8.953, 14.326], [4.009, 0.845, 5.854], [1.36, 9.032, 10.649], [4.506, 9.771, 5.968], [3.148, 3.468, 6.321], [2.521, 4.906, 6.917], [4.25, 4.764, 9.557], [9.195, 2.965, 9.355], [6.091, 2.672, 18.131], [0.644, 4.906, 12.449], [4.878, 6.411, 13.586], [9.821, 7.21, 12.799], [3.55, 3.429, 10.22], [8.5, 9.571, 13.522], [4.072, 10.276, 13.451], [4.399, 2.02, 8.214], [7.486, 9.611, 6.16], [4.035, 1.906, 9.805], [3.851, 8.587, 10.502], [3.061, 0.636, 10.137], [7.626, 0.611, 11.582], [7.993, 0.663, 6.019], [10.472, 0.589, 6.403], [8.596, 8.468, 5.746], [6.138, 0.389, 11.106], [6.111, 7.631, 11.478], [9.773, 7.464, 6.301], [3.448, 8.718, 5.257], [9.188, 4.302, 8.431], [2.774, 9.701, 10.91], [3.411, 1.947, 6.916], [7.214, 4.87, 10.41], [0.634, 7.739, 5.412], [10.417, 9.633, 10.256], [2.069, 1.305, 7.574], [9.197, 8.574, 10.141], [1.961, 7.013, 12.271], [8.894, 0.381, 12.588], [3.27, 2.602, 14.172], [7.996, 3.432, 10.359], [2.666, 6.396, 6.209], [0.243, 10.16, 8.799], [8.104, 6.171, 9.801], [5.868, 4.665, 9.44], [2.261, 2.805, 12.936], [9.349, 5.873, 6.229], [5.984, 9.932, 9.836], [0.476, 6.48, 11.945], [0.131, 6.441, 10.327], [8.902, 1.745, 8.297], [5.354, 1.741, 10.741], [9.834, 4.478, 6.942], [4.083, 5.975, 10.674], [1.003, 2.837, 16.351], [0.01, 2.695, 10.195], [1.863, 9.152, 7.097], [10.144, 7.732, 7.878], [6.03, 9.548, 5.387], [9.42, 3.087, 6.137], [0.948, 4.583, 7.091], [9.185, 1.55, 6.697], [3.348, 5.159, 8.275], [4.944, 7.391, 10.437], [7.209, 9.273, 7.723], [2.166, 7.961, 5.983], [5.451, 10.268, 12.508], [9.44, 7.115, 9.442], [9.346, 1.73, 13.291], [1.078, 0.036, 7.459], [4.611, 9.432, 7.566], [5.838, 8.989, 8.521], [5.655, 7.423, 8.909], [2.42, 2.854, 15.547], [4.376, 3.767, 13.86], [1.731, 4.315, 23.69], [5.912, 4.323, 20.156], [0.589, 4.427, 20.042], [4.17, 0.806, 23.74], [2.164, 2.517, 19.651], [8.647, 6.05, 17.688], [1.766, 2.568, 21.734], [6.099, 5.846, 18.12], [1.73, 0.815, 23.687], [6.983, 7.809, 23.691], [3.178, 7.77, 19.883], [5.608, 4.309, 22.217], [0.36, 4.311, 22.215], [8.276, 6.058, 23.315], [3.187, 4.296, 20.016], [9.929, 0.704, 18.174], [8.443, 4.395, 19.802], [2.093, 6.047, 19.617], [6.749, 4.731, 15.179], [4.173, 4.308, 23.741], [5.607, 0.807, 22.218], [9.421, 0.81, 23.743], [5.978, 0.79, 20.087], [1.768, 9.559, 21.733], [7.658, 7.462, 14.844], [9.424, 4.31, 23.74], [3.474, 9.424, 18.01], [0.634, 0.949, 19.86], [9.739, 2.562, 21.925], [0.797, 6.143, 17.915], [10.308, 7.539, 15.864], [8.274, 9.557, 23.316], [9.744, 9.563, 21.927], [4.491, 2.557, 21.927], [7.327, 9.553, 19.56], [3.555, 5.957, 18.126], [7.018, 6.06, 21.732], [9.742, 6.06, 21.921], [5.902, 7.726, 20.051], [7.029, 6.237, 16.304], [8.474, 7.77, 19.664], [9.91, 4.381, 18.369], [8.273, 2.56, 23.318], [4.493, 9.556, 21.925], [7.019, 9.554, 21.734], [6.982, 4.312, 23.688], [1.732, 7.808, 23.684], [4.667, 4.23, 18.582], [1.769, 6.056, 21.728], [9.967, 7.904, 18.215], [0.616, 7.746, 19.98], [4.493, 6.057, 21.925], [0.357, 0.813, 22.217], [6.018, 9.432, 18.1], [0.229, 1.433, 16.376], [8.752, 9.54, 17.862], [2.107, 9.522, 19.571], [7.396, 2.523, 19.598], [9.424, 7.808, 23.737], [8.451, 0.751, 19.69], [0.36, 7.809, 22.212], [5.611, 7.807, 22.218], [3.024, 6.057, 23.313], [3.023, 2.559, 23.316], [4.173, 7.807, 23.741], [7.334, 6.072, 19.693], [3.024, 9.556, 23.315], [7.016, 2.558, 21.735], [6.98, 0.808, 23.688], [4.652, 7.819, 18.367], [3.968, 7.202, 15.004], [0.187, 4.27, 16.019], [4.724, 0.769, 18.371], [2.449, 6.167, 14.985], [10.106, 0.121, 11.499], [0.917, 6.031, 15.999], [9.363, 8.028, 14.329], [3.166, 0.748, 19.875], [3.577, 2.592, 18.153], [2.835, 5.256, 12.841], [5.202, 7.299, 16.329], [3.977, 1.131, 14.31], [8.99, 2.615, 18.131], [6.783, 4.956, 11.978], [0.738, 9.508, 18.083], [2.814, 10.115, 12.487], [0.273, 2.827, 12.21], [5.922, 4.817, 13.565], [1.124, 3.141, 17.975], [6.376, 8.314, 13.347]]}, "structure_after_r2SCAN": {"cell_angstrom": [10.5, 10.5, 29.0], "elements": "O O O Si O Si Si Si O O O O O O Si O Si Si O O O O O O Si O Si O O Si Si Si O Si O O O Si Si O O O O O O O O Si O O O Si O Si O O O O O O Si O Si O Si O Si O Si O Si O O O O O O O Hf O O O O O O Hf Hf Hf O Hf O Hf O O Hf O O O O O O O O O O Hf O O Hf O O O O Hf O Hf Hf O O O O Hf O Hf O O Hf O O O Hf Hf O O Hf Hf Hf Hf O Hf Hf O O Hf Ga O Lu O O Ga Ga O O Lu O O O O O O Lu Ga O Lu", "tags": "10100011111111100111100011000101010111110011101110101110000000100111000011211211212212221111122212121121122211221111222221211221111121222221222111111111111111111111", "positions_angstrom": [[4.515, 8.904, 14.289], [4.009, 0.845, 5.854], [1.425, 9.034, 10.626], [4.506, 9.771, 5.968], [3.148, 3.468, 6.321], [2.521, 4.906, 6.917], [4.332, 4.764, 9.5], [9.233, 2.956, 9.338], [6.51, 2.706, 17.858], [0.832, 4.866, 12.312], [5.09, 6.361, 13.497], [10.041, 7.206, 12.662], [3.642, 3.448, 10.213], [8.664, 9.592, 13.462], [4.193, 10.214, 13.416], [4.399, 2.02, 8.214], [7.486, 9.611, 6.16], [4.095, 1.908, 9.818], [3.908, 8.578, 10.481], [3.117, 0.643, 10.161], [7.72, 0.611, 11.525], [7.993, 0.663, 6.019], [10.472, 0.589, 6.403], [8.596, 8.468, 5.746], [6.221, 0.386, 11.086], [6.198, 7.68, 11.44], [9.773, 7.464, 6.301], [3.448, 8.718, 5.257], [9.188, 4.302, 8.431], [2.839, 9.69, 10.906], [3.411, 1.947, 6.916], [7.297, 4.882, 10.303], [0.634, 7.739, 5.412], [10.48, 9.637, 10.265], [2.069, 1.305, 7.574], [9.276, 8.561, 10.18], [2.147, 6.959, 12.104], [8.983, 0.424, 12.547], [3.496, 2.565, 13.985], [8.036, 3.416, 10.334], [2.666, 6.396, 6.209], [0.243, 10.16, 8.799], [8.163, 6.197, 9.714], [5.944, 4.658, 9.332], [2.448, 2.716, 12.778], [9.349, 5.873, 6.229], [6.018, 9.953, 9.808], [0.659, 6.438, 11.805], [0.232, 6.41, 10.209], [8.902, 1.745, 8.297], [5.423, 1.74, 10.74], [9.834, 4.478, 6.942], [4.206, 5.947, 10.652], [1.289, 2.858, 16.113], [0.082, 2.704, 10.124], [1.863, 9.152, 7.097], [10.144, 7.732, 7.878], [6.03, 9.548, 5.387], [9.42, 3.087, 6.137], [0.948, 4.583, 7.091], [9.185, 1.55, 6.697], [3.348, 5.159, 8.275], [5.01, 7.396, 10.445], [7.209, 9.273, 7.723], [2.166, 7.961, 5.983], [5.558, 10.229, 12.469], [9.505, 7.132, 9.416], [9.407, 1.784, 13.243], [1.078, 0.036, 7.459], [4.611, 9.432, 7.566], [5.838, 8.989, 8.521], [5.655, 7.423, 8.909], [2.706, 2.976, 15.341], [4.612, 3.681, 13.6], [2.203, 4.34, 23.416], [6.35, 4.333, 19.878], [1.044, 4.45, 19.779], [4.642, 0.83, 23.466], [2.596, 2.539, 19.374], [9.023, 6.023, 17.444], [2.238, 2.593, 21.46], [6.473, 5.884, 17.9], [2.202, 0.84, 23.413], [7.455, 7.834, 23.417], [3.622, 7.802, 19.614], [6.08, 4.334, 21.943], [0.832, 4.336, 21.941], [8.748, 6.083, 23.041], [3.624, 4.324, 19.736], [10.343, 0.729, 17.921], [8.872, 4.415, 19.583], [2.519, 6.08, 19.342], [6.986, 4.637, 15.032], [4.645, 4.332, 23.467], [6.08, 0.832, 21.944], [9.893, 0.835, 23.469], [6.425, 0.817, 19.802], [2.24, 9.584, 21.459], [7.968, 7.373, 14.645], [9.896, 4.334, 23.466], [3.89, 9.445, 17.724], [1.084, 0.956, 19.595], [10.211, 2.587, 21.651], [1.17, 6.154, 17.666], [10.623, 7.578, 15.66], [8.746, 9.582, 23.042], [10.216, 9.588, 21.653], [4.963, 2.582, 21.653], [7.762, 9.58, 19.289], [3.944, 5.991, 17.833], [7.49, 6.085, 21.457], [10.214, 6.085, 21.647], [6.353, 7.762, 19.785], [7.396, 6.153, 16.094], [8.911, 7.79, 19.391], [10.302, 4.393, 18.152], [8.745, 2.584, 23.044], [4.965, 9.581, 21.651], [7.491, 9.579, 21.46], [7.455, 4.336, 23.413], [2.204, 7.833, 23.41], [5.074, 4.256, 18.314], [2.241, 6.081, 21.454], [10.384, 7.947, 17.953], [1.07, 7.781, 19.704], [4.965, 6.082, 21.65], [0.829, 0.838, 21.943], [6.448, 9.449, 17.823], [0.564, 1.437, 16.073], [9.167, 9.578, 17.596], [2.539, 9.557, 19.291], [7.813, 2.546, 19.328], [9.896, 7.833, 23.463], [8.896, 0.77, 19.439], [0.832, 7.834, 21.938], [6.083, 7.832, 21.944], [3.496, 6.082, 23.039], [3.495, 2.584, 23.042], [4.645, 7.832, 23.467], [7.764, 6.095, 19.43], [3.496, 9.581, 23.041], [7.488, 2.583, 21.46], [7.452, 0.833, 23.413], [5.082, 7.855, 18.122], [4.202, 7.122, 14.932], [0.432, 4.273, 15.823], [5.154, 0.8, 18.08], [2.704, 6.1, 14.805], [10.215, 0.175, 11.477], [1.166, 6.022, 15.771], [9.613, 8.071, 14.163], [3.613, 0.776, 19.593], [3.978, 2.626, 17.858], [3.048, 5.204, 12.656], [5.6, 7.297, 16.085], [4.134, 1.088, 14.247], [9.378, 2.634, 17.884], [6.892, 5.035, 11.853], [1.156, 9.539, 17.806], [2.904, 10.057, 12.491], [0.41, 2.779, 12.143], [6.12, 4.768, 13.447], [1.473, 3.102, 17.729], [6.513, 8.264, 13.336]]}, "run_times": ["melt and quench of 2 cells with the learned potential PET-MAD, 64 runs (164 atoms): 2,019 to 6,539 s each on 4 vCPUs (AMD EPYC, Intel Xeon).", "r²SCAN relaxation, 128 runs (164 atoms): 152 to 1,283 s each on 16 vCPUs (AMD EPYC, Intel Xeon).", "HSE06 single point, 3 runs (164 atoms): 629 to 732 s each on 16 vCPUs (AMD EPYC)."]}